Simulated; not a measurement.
{"formula": "CuSiO3·H2O", "space_group": "R-3", "property": "the elastic constants, and the bulk, shear and Young's moduli", "method": {"name": "small strains, starting from the crystal as relaxed in optB86b-vdW", "program": "VASP 6.6.1", "run_in": "optB86b-vdW", "as_run": ["VASP strained the relaxed crystal, in optB86b-vdW."], "in_general": "The cell is strained slightly along each independent direction, its atoms are relaxed, and the elastic constants are read from the stresses, in the ground state's own method and magnetic order. The moduli are Hill's means for a dense polycrystal at 0 K. They say how a perfect crystal gives at first, and nothing of when it yields or breaks. Our DFT code, VASP or ABINIT gives the forces and stresses, and our own scripts fit the constants to them. Outside our DFT code they also relax the atoms, and they correct VASP's stress for its cutoff."}, "notes": ["VASP strained the relaxed crystal, in optB86b-vdW."], "structure": {"cell": {"a": 14.643, "c": 7.79}, "sites": [["Cu", "18f", 0.003, 0.4052, 0.4345], ["H", "18f", 0.0268, 0.1508, 0.9586], ["H", "18f", 0.0619, 0.8888, 0.1923], ["Si", "18f", 0.0425, 0.8248, 0.5416], ["O", "18f", 0.0215, 0.7197, 0.4348], ["O", "18f", 0.0465, 0.8654, 0.0717], ["O", "18f", 0.0657, 0.5575, 0.3835], ["O", "18f", 0.0711, 0.1805, 0.4154]], "relaxed_in": "optB86b-vdW", "starting_structure": "a measured one from the Crystallography Open Database"}, "values": {"bulk_modulus_in_GPa": 91, "shear_modulus_in_GPa": 39, "Young's_modulus_in_GPa": 103}, "notes_on_the_results": {"notes": ["Elastic constants in GPa (atoms relaxed under strains of about 1%, x along a and y in the plane of a and b, averaged over magnetic domains): C₁₁ = 147, C₁₂ = 69.3, C₁₃ = 57.9, C₃₃ = 159, C₄₄ = 38.6, C₁₄ = 10.9, C₁₅ = 5.0.", "A polycrystal, by Hill's mean: bulk modulus 91.5 GPa, shear modulus 39.2 GPa, Young's modulus 103 GPa, Poisson's ratio 0.31."]}, "run_times": {"this_calculation": ["The learned potential PET-OMat, finite-difference Hessian to precondition DFT's relaxation, 13 runs (48 atoms): 35 to 40 s each on 4 vCPUs (AMD EPYC), summing to 8.2 min.", "VASP, optB86b-vdW relaxation in a fixed cell for the elastic constants, 13 runs (48 atoms, 150 k-points, spin-polarised): from 75 min (2 steps) to 5.1 h (3 steps) on 32 vCPUs (AMD EPYC), summing to 30 h.", "VASP, optB86b-vdW single point for the elastic constants (48 atoms, 150 k-points, spin-polarised): 64 min on 32 vCPUs (AMD EPYC).", "Together these used 979 vCPU-hours."]}}